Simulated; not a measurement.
{"formula": "RbPu2Cl7", "space_group": "Cmmm", "property": "Bader charges", "method": {"name": "r²SCAN+U (U = 1 eV on Pu), with Bader's analysis of the density", "program": "our DFT code", "known_error": "In our tests on over 100 crystals, our DFT code's and VASP's mean charges of an element differed by 0.01 e in the median, and by about 0.3 e at most, in perchlorates, where our DFT code's match a calculation with all the electrons."}, "notes": ["A Bader charge is not an oxidation state: in a salt it's usually smaller, and in an alloy it also counts how the atoms share the space.", "Our own script averages the atoms' charges, and gives any maximum of the density on a bond between two like atoms of a non-metal or metalloid to those atoms.", "The values leave out spin–orbit coupling.", "The remaining notes are on the crystal's structure and ground state.", "With spin–orbit coupling a gap in r²SCAN+U is usually too narrow, so it needn't be nearer the real one than the gap without.", "r²SCAN+U can choose the wrong magnetic order, or give one to a crystal that really has none."], "caution": "The crystal's structure or ground state is in some doubt; see the notes after the results.", "structure": {"cell": {"a": 8.707, "b": 14.015, "c": 5.429}, "sites": [["Rb", "2a", 0, 0, 0], ["Pu", "4j", 0, 0.3036, 0.5], ["Cl", "2c", 0.5, 0, 0.5], ["Cl", "4i", 0, 0.2903, 0], ["Cl", "8q", 0.1872, 0.1388, 0.5]], "relaxed_in": "r²SCAN+U (U = 1 eV on Pu)", "starting_structure": "a calculated one from the Alexandria database"}, "values": {"mean_charges_e": {"Rb": 0.92, "Pu": 2.09, "Cl": -0.73}, "mean_basin_volumes_Å3": {"Rb": 32.2, "Pu": 19.8, "Cl": 33.4}}, "ground_state": {"method": "r²SCAN+U", "program": "our DFT code", "energy_above_hull_meV_per_atom": 36, "magnetic_order": "antiferromagnetic"}, "notes_on_the_results": {"notes": ["The basins leave out 8% of the cell, where the density is under 0.001 electrons per bohr³.", "The remaining notes are on the crystal's structure and ground state.", "The ground state's moments on plutonium are the spins alone, without the orbital moments that spin–orbit coupling brings. The real moments on plutonium, and their order, may be quite different, or they may vanish."]}, "run_times": {"this_property": ["Our DFT code, r²SCAN+U single point with Bader charges (20 atoms, 90 k-points, spin-polarised): 2.1 min on 16 vCPUs (Intel Xeon)."]}}